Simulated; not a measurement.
{"formula": "CaC2O2N2", "space_group": "R3c", "property": "orbital make-up of the electronic states", "method": {"name": "r²SCAN, with Löwdin's projections of the states", "program": "our DFT code", "known_error": "In our tests on 61 crystals, our DFT code and VASP agreed within 0.05 eV on a centre and 1 point on a share nine times in ten, but another choice of orbitals often changes a share by 10 to 60% of itself, and typically moves a centre by 0.1 eV, or by 0.3 for an early metal's d and 0.7 for a metal's p."}, "notes": ["Our DFT code projects the states on free atoms' orbitals, made orthogonal by Löwdin's method, and our own script averages over energy, so counts and shares are approximate.", "A shell's centre is the mean energy of the middle 80% of its filled states, over all its element's atoms, and its marks are the means around their 10% and 90% points. Its count includes its share of the bonds, so a formally empty shell has one too.", "What a shell has below the lowest energy that is counted, as in the 2s bands of N, O and F, is left out, so its count can be short.", "Energies are from the valence-band top, and states are counted down to −12 eV. A shell may have gaps between its marks, so its centre is a mean and needn't be a level. Weight in a distant band can pull a mark far out, and the centre too.", "The shares of the highest filled and the lowest empty state are means over any states that are degenerate with them. Those within 0.3 eV can differ, since a flatter band nearby can outweigh that state.", "The rest of the states lies in shells that aren't named, such as most elements' outer s, or in no orbital, as between the atoms. Most metals' empty p shells aren't projected on, so their neighbours' counts and shares take in part of that weight.", "The empty d shell of Ca is projected on for the shares, and not for the counts.", "The d shell of Ca is wide enough to take in part of the neighbours' states, so its weight in the filled states can be too high.", "The remaining notes are on the crystal's structure and ground state.", "The gap in r²SCAN is typically 20 to 30% too narrow, by our tests."], "structure": {"cell": {"a": 11.503, "c": 12.074}, "sites": [["Ca", "18b", 0.0063, 0.3585, 0], ["C", "18b", 0.122, 0.0158, 0.1428], ["C", "18b", 0.1307, 0.0441, 0.883], ["O", "18b", 0.1261, 0.4242, 0.8152], ["O", "18b", 0.1663, 0.4086, 0.5448], ["N", "18b", 0.0165, 0.1263, 0.6417], ["N", "18b", 0.0461, 0.1353, 0.3842]], "relaxed_in": "r²SCAN", "starting_structure": "a calculated one from the Materials Project"}, "values": {"filled_shells": {"C 2p": {"electrons_per_atom": 1.7, "centre_eV": -6.29, "lower_mark_eV": -9.9, "upper_mark_eV": -3.1}, "O 2p": {"electrons_per_atom": 4.9, "centre_eV": -3.01, "lower_mark_eV": -6.5, "upper_mark_eV": -0.7}, "N 2p": {"electrons_per_atom": 3.9, "centre_eV": -3.43, "lower_mark_eV": -9.9, "upper_mark_eV": -0.5}}, "shares_within_0.3_eV_of_the_valence_band_top_percent": {"N 2p": 64, "O 2p": 28, "C 2p": 4, "Ca 3d": 1, "the rest": 1}, "shares_within_0.3_eV_of_the_conduction_band_bottom_percent": {"C 2p": 53, "O 2p": 17, "N 2p": 17, "Ca 3d": 9, "the rest": 5}, "shares_of_the_highest_filled_state_percent": {"N 2p": 65, "O 2p": 27, "C 2p": 5, "Ca 3d": 2, "the rest": 1}, "shares_of_the_lowest_empty_state_percent": {"C 2p": 51, "O 2p": 17, "N 2p": 15, "Ca 3d": 11, "the rest": 5}}, "ground_state": {"method": "r²SCAN", "program": "our DFT code", "energy_above_hull_meV_per_atom": 6, "magnetic_order": "none"}, "run_times": {"this_property": ["Our DFT code, r²SCAN single point with density of states, 2 runs (42 atoms, 4×4×4 k-mesh, 8×8×8 k-mesh for the density of states): 70 to 84 s each on 16 vCPUs (AMD EPYC).", "Of these, the runs added for the analysis of the shells (methods run: r²SCAN) used 19 vCPU-minutes.", "Of these, the runs added for the analysis of the band edges (methods run: r²SCAN) used 22 vCPU-minutes.", "A calculation may also rest on runs that weren't added for it."]}}